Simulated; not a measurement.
{"formula": "Ag2Al2GeS6", "space_group": "C2/m", "property": "elastic stiffness", "method": {"name": "r²SCAN, from the stresses under small strains with the atoms relaxed, at 0 K", "program": "dft", "known_error": "In our tests of r²SCAN on semiconductors and insulators without moments, the bulk modulus was typically 6% from the measured one (167 crystals), and the shear modulus 4%, mostly too high (57)."}, "notes": ["The remaining notes are on the crystal's structure and ground state.", "r²SCAN puts Cu's and Ag's filled d levels too high, so such a compound's gap is typically 0.6 to 1.1 eV too narrow, and can close."], "caution": "Some of these results are doubtful; see the notes after them.", "structure": {"cell": {"a": 6.09, "b": 10.412, "c": 7.04, "beta": 91.56}, "sites": [["Ag", "4g", 0, 0.1602, 0], ["Al", "4h", 0, 0.3396, 0.5], ["Ge", "2c", 0, 0, 0.5], ["S", "4i", 0.3322, 0, 0.6902], ["S", "8j", 0.1578, 0.1677, 0.3129]], "relaxed_in": "r²SCAN", "starting_structure": "a calculated one from the Alexandria database"}, "values": {"bulk_modulus_GPa": null, "shear_modulus_GPa": null, "young_modulus_GPa": null, "poisson_ratio": null, "elastically_stable": null, "elastic_constants_GPa": null, "density_g_per_cm3": 3.98}, "ground_state": {"method": "r²SCAN", "program": "dft", "energy_above_hull_meV_per_atom": 98, "magnetic_order": "none"}, "notes_on_the_results": {"notes": ["A strain of about 1% moves atoms by up to 0.94 Å, too far for the stresses to be taken as linear in it, so there are no reliable elastic constants. The crystal is very soft along that motion, or unstable. Atoms of the site Ag move furthest, one of them roughly along [2−1−1], under the strain ε₂ = +1%, ε₄ = −1.5%, ε₆ = −0.1% (x along a and y in the plane of a and b).", "A linear fit to the stresses all the same gives, in GPa, C₁₁ = 128, C₁₂ = 37.7, C₁₃ = 28.2, C₂₂ = 136, C₂₃ = 19.1, C₃₃ = 140, C₄₄ = −14.1, C₅₅ = 11.9, C₆₆ = 46.8, C₁₅ = 7.5, C₂₅ = 6.7, C₃₅ = 38.5, C₄₆ = 4.8 (atoms relaxed under strains of about 1%, x along a and y in the plane of a and b). By those the crystal would be mechanically unstable, but such a fit can't show that it is. These numbers may be far off, and don't count as results."]}, "run_times": {"this_property": ["r²SCAN relaxation in a fixed cell for the elastic constants, 8 runs (11 atoms, 84 k-points): from 11 s (4 steps) to 32 s (11 steps) on 16 vCPUs (AMD EPYC), summing to 2.5 min."]}}